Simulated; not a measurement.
{"formula": "RaV2F6", "space_group": "P-31m", "property": "relaxed structure and formation energy", "method": {"name": "r²SCAN+U (U = 1 eV on V)", "program": "dft", "known_error": "On oxides and halides with a U in our tests, it missed measured formation enthalpies by 0.03 eV per atom and volumes by 1% on average."}, "notes": ["DFT took every step of the relaxation. No distortion of lower symmetry was looked for, except any that an order of spins or orbitals brings, so the crystal may be unstable against one.", "The values with spin–orbit coupling rest on a further run, with no atom moved and the spins started along c. All the others leave it out.", "The hull is built from a list of measured and predicted phases of these elements, in the same method. Most of those were relaxed by a learned potential and then loosely by DFT, which in a few left the potential's cell as it was.", "The energies of the metals with a U, and of O₂, F₂ and Cl₂, each have a shift that is fitted to measured formation enthalpies.", "In our tests on fluorides of Cr and Co, the method favoured the metal's higher valence by about 0.2 eV per metal atom, which bears on the energy above the hull.", "The formation energy is relative to bcc Ra, V's fitted energy and F₂'s fitted energy.", "Our list of phases has no other structure of this formula, so none was compared.", "Nearly all the compounds of Ra from which the hull is built are copies of like elements' compounds, so a missing competing phase is likelier than usual.", "Radium has no stable isotope, so this crystal is radioactive.", "In our tests on five chlorides and bromides, the gap in r²SCAN with a U was up to 1.5 eV too narrow. We have tested no fluoride, whose gap may be several eV too narrow.", "r²SCAN+U can choose the wrong magnetic order, or give one to a crystal that really has none."], "structure": {"cell": {"a": 5.497, "c": 5.816}, "sites": [["Ra", "1a", 0, 0, 0], ["V", "2d", "1/3", "2/3", 0.5], ["F", "6k", 0.3698, 0, 0.3005]], "relaxed_in": "r²SCAN+U (U = 1 eV on V)", "before_relaxation": {"source": "a guess, made by putting other elements into another crystal's structure, with its cell estimated from like compounds, by learned potentials and a fit to DFT's volumes", "space_group": "P-31m", "cell": {"a": 5.258, "c": 6.284}, "sites": [["Ra", "1a", 0, 0, 0], ["V", "2d", "1/3", "2/3", 0.5], ["F", "6k", 0.3673, 0, 0.2948]]}}, "values": {"formation_energy_eV_per_atom": -3.346, "energy_above_hull_meV_per_atom": 29, "band_gap_eV": 2.13, "gap_is_direct": false, "least_direct_gap_eV": 2.15, "density_g_per_cm3": 4.82, "volume_Å3_per_atom": 16.91, "magnetic_order": "antiferromagnetic", "kind_of_order_is_decided_in_this_method": true, "net_moment_μB_per_formula_unit": 0.0, "formation_energy_with_spin_orbit_eV_per_atom": -3.345, "band_gap_with_spin_orbit_eV": 2.12, "dimensions_of_bonding": 3, "is_polar": false, "nearest_neighbours_Å": {"V–F": 2.09, "Ra–F": 2.68}, "neighbours": {"Ra": "6 F at 2.68 Å [RaF₆ octahedron, angles 82 to 98°]", "V": "6 F at 2.09 Å [VF₆ octahedron, angles 81 to 95°]", "F": "2 V at 2.09 Å (99° apart) and 1 Ra at 2.68 Å"}, "shortest_distances_of_other_pairs_Å": {"V–V": 3.17}, "lowest_mixture_of_other_formulas": [{"formula": "RaVF4", "space_group": "Cmc2_1", "share_of_atoms": 0.667, "formation_energy_eV_per_atom": -3.563, "structure_is_by_analogy": true}, {"formula": "VF2", "space_group": "P4_2/mnm", "share_of_atoms": 0.333, "formation_energy_eV_per_atom": -2.998, "structure_is_from": "the Materials Project"}], "energy_above_that_mixture_meV_per_atom": 29}, "notes_on_the_results": {"notes": ["Through its 6 F, Ra shares corners with 12 V. Through its 6 F, V shares edges with 3 V, and corners with 6 Ra.", "The relaxed crystal is itself among the listed phases, one built by analogy with a form of BaV₂F₆.", "Occupations of the d shells' natural orbitals, out of 1 for each spin, with U = 1 eV on V: V, majority 1.00 × 3, 0.11 × 2 and minority 0.09 × 2, 0.04 × 2, 0.03.", "The band gap is indirect, from a point near k = (0.34, 0.32, 0.4) to Γ. The least direct gap lies at Γ. Here k is in the reciprocal axes of the conventional cell."]}, "run_times": {"relaxation_and_ground_state": ["r²SCAN+U single point, 17 runs: from 16 s (9 atoms, 4×4×4 k-mesh, light settings) to 88 s (18 atoms, 32 k-points, spin-polarised, light settings) on 4 vCPUs (Intel Xeon), summing to 9.6 min.", "r²SCAN+U single point (18 atoms, 90 k-points, spin-polarised, light settings): 9 s on 16 vCPUs (AMD EPYC).", "r²SCAN+U relaxation, 3 runs (9 atoms, spin-polarised): from 43 s (4×4×4 k-mesh, 2 steps) to 3.4 min (81 k-points, 9 steps) on 4 vCPUs (Intel Xeon), summing to 5.9 min.", "r²SCAN+U relaxation, 2 runs (18 atoms, spin-polarised): 20 s (32 k-points, 2 steps) and 30 s (48 k-points, 6 steps) on 16 vCPUs.", "r²SCAN+U single point with band energies (9 atoms, 7×7×7 k-mesh, bands at 67 k-points, spin-polarised): 28 s on 16 vCPUs (Intel Xeon).", "r²SCAN+U single point with band energies, 2 runs (9 atoms, spin-polarised): 28 s (4×4×4 k-mesh, bands at 11 k-points) and 95 s (7×7×7 k-mesh, bands at 24 k-points) on 4 vCPUs (Intel Xeon).", "r²SCAN+U+SOC single point with band energies (9 atoms, 4×4×4 k-mesh, bands at 11 k-points): 2.9 min on 4 vCPUs (Intel Xeon).", "Together these used 1.7 vCPU-hours."]}}